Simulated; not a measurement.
{"formula": "BaMnS2", "space_group": "Cmcm", "property": "magnetic ground state among collinear orders", "method": {"name": "r²SCAN+rVV10", "program": "dft", "known_error": "On insulators without a U in our tests, it told rightly whether a magnet has a net moment or is an antiferromagnet in 124 of 135, missed measured ordered moments by 0.4 μB on average, and gave an order to 9 of 22 that really have none. Its competing phases and elements may have used one too. Put on one zero, their energies agreed within 0.13 meV per atom in nine of ten, but about one magnetic run in fifty ended in another state."}, "notes": ["The moments are spins alone, and a site's is that within a sphere whose radius is about 0.4 of its atom's shortest bond.", "Without a U, the gap in r²SCAN+rVV10 of a compound with moments on an open d shell can be several times too narrow."], "caution": "Some of these results are doubtful; see the notes after them.", "structure": {"cell": {"a": 4.102, "b": 13.968, "c": 6.96}, "sites": [["Ba", "4c", 0, 0.3761, 0.25], ["Mn", "4c", 0, 0.1127, 0.25], ["S", "4a", 0, 0, 0], ["S", "4c", 0, 0.701, 0.25]], "relaxed_in": "r²SCAN+rVV10", "starting_structure": "a calculated one from the Materials Project"}, "values": {"magnetic_order": "antiferromagnetic", "kind_of_order_is_decided_in_this_method": true, "net_moment_μB_per_formula_unit": 0.0, "site_moments_μB": {"Mn": [3.98, -3.98]}, "list_of_orders": [{"order": "the ground state's order (spins opposed in all of the Mn–Mn pairs at 4.10 Å, all at 4.69 Å and half at 5.57 Å)", "energy_meV_per_magnetic_atom": -192}, {"order": "spins opposed in none of the Mn–Mn pairs at 4.10 Å, all at 4.69 Å and all at 5.57 Å", "energy_meV_per_magnetic_atom": -133}, {"order": "spins opposed in none of the Mn–Mn pairs at 4.10 Å, all at 4.69 Å and none at 5.57 Å", "energy_meV_per_magnetic_atom": -127}, {"order": "spins opposed in all of the Mn–Mn pairs at 4.10 Å, none at 4.69 Å and half at 5.57 Å", "energy_meV_per_magnetic_atom": -74}, {"order": "parallel spins", "energy_meV_per_magnetic_atom": 0}]}, "ground_state": {"method": "r²SCAN+rVV10", "program": "dft", "energy_above_hull_meV_per_atom": 0}, "notes_on_the_results": {"notes": ["By their coarse meshes of k-points, the list's energies can be several meV off.", "The crystal's relaxation began in space group Pnma with 16 atoms in the primitive cell, and ended within 0.03 Å of the higher symmetry of space group Cmcm.", "Spins are opposed in all of the Mn–Mn pairs at 4.10 Å and in all at 4.69 Å. The spins form (102) layers 1.3 Å apart, two up and two down. The pairs that S bridges at over 140° are Mn–S–Mn at 4.69 Å (180°), all opposed.", "This is the lowest state found from 16 collinear starts. The list's distances and energies, per Mn, are from rougher runs with fewer k-points, on one structure close to the final one. With the two compared states relaxed and with the full k-points, this state lies 166 meV per Mn below parallel spins. The list leaves out further states, from −12.9 up.", "By our own fit to the orders' energies, the couplings compete. So a non-collinear order, which this search leaves out, may be lower."]}}